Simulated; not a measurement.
{"formula": "Ba3Dy2O5Cl2", "space_group": "I4/mmm", "property": "electronic permittivity and Born charges", "method": {"name": "HSE06 perturbation theory, with the ions held, on the structure from r²SCAN", "program": "our DFT code", "known_error": "In our tests of HSE06 on 19 crystals without moments, the electronic permittivity was typically 2% from the measured one, and at worst 35% too low, but no tested crystal had 4f in the core."}, "notes": ["The indices and the reflectance, at normal incidence, hold well below the gap and above the vibrations, and the polarisability is by Clausius and Mossotti's relation. A single permittivity is a mean over directions, and the single index and the reflectance follow from the mean electronic permittivity. The principal indices are listed lowest first, and the birefringence is their spread.", "Tensors have x along a and y in the plane of a and b, and a Born tensor is that of the atom at its site's listed position, with a row for each direction of the field. An element's sites are numbered in the structure's order.", "The remaining notes are on the crystal's structure and ground state.", "Dy is calculated as trivalent, with its 4f electrons held in the core, so their moment and levels are left out. Its PAW file is pslibrary's, regenerated with an added f projector that was set by agreement with VASP.", "The gap in r²SCAN is usually too narrow, but the 4f levels that are left out, above all Pr's and Tb's, can really lie inside a wide gap, and make the real one narrower still."], "caution": "Some of these results are doubtful; see the notes after them.", "structure": {"cell": {"a": 4.423, "c": 24.914}, "sites": [["Ba", "2a", 0, 0, 0], ["Ba", "4e", 0, 0, 0.1617], ["Dy", "4e", 0, 0, 0.4146], ["O", "2b", 0, 0, 0.5], ["O", "8g", 0, 0.5, 0.0968], ["Cl", "4e", 0, 0, 0.2948]], "relaxed_in": "r²SCAN", "starting_structure": "a calculated one from the Open Quantum Materials Database"}, "values": {"electronic_permittivity": 3.49, "refractive_index": 1.87, "principal_refractive_indices": [1.858, 1.873, 1.873], "birefringence": 0.015, "reflectance_below_the_gap": 0.092, "electronic_polarisability_Å3_per_formula_unit": 26.4, "electronic_permittivity_tensor": [[3.51, 0, 0], [0, 3.51, 0], [0, 0, 3.45]], "born_charges_e": [{"site": "Ba1", "mean": 2.64, "tensor": [[2.7, 0, 0], [0, 2.7, 0], [0, 0, 2.53]]}, {"site": "Ba2", "mean": 2.62, "tensor": [[2.64, 0, 0], [0, 2.64, 0], [0, 0, 2.58]]}, {"site": "Dy", "mean": 3.67, "tensor": [[3.91, 0, 0], [0, 3.91, 0], [0, 0, 3.21]]}, {"site": "O1", "mean": -2.37, "tensor": [[-1.82, 0, 0], [0, -1.82, 0], [0, 0, -3.48]]}, {"site": "O2", "mean": -2.54, "tensor": [[-3.47, 0, 0], [0, -2.3, 0], [0, 0, -1.83]]}, {"site": "Cl", "mean": -1.36, "tensor": [[-1.21, 0, 0], [0, -1.21, 0], [0, 0, -1.64]]}]}, "ground_state": {"method": "r²SCAN", "program": "our DFT code", "energy_above_hull_meV_per_atom": 0, "magnetic_order_without_4f_moments": "none"}, "notes_on_the_results": {"notes": ["The structure's stability wasn't tested in HSE06. In r²SCAN a vibration at Γ is imaginary, at 47i cm⁻¹."]}, "run_times": {"this_property": ["Our DFT code, HSE06 single point (12 atoms, 25 k-points): 29 s on 16 vCPUs (AMD EPYC).", "Our DFT code, HSE06 DFPT permittivity and Born charges with their ground state (12 atoms, 25 k-points): 4.8 min on 16 vCPUs (AMD EPYC).", "Together these used 85 vCPU-minutes."]}}